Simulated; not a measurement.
{"formula": "Sc6CuSn2", "space_group": "P-62m", "property": "plasma frequency and Fermi velocity", "method": {"name": "r²SCAN", "program": "The DFT code and BoltzTraP2 26.3.1", "known_error": "In our tests on 28 metals, its plasma frequencies missed the measured ones by 13% in the median and were mostly too high, most of all in the magnets Fe and FeSn, at 1.7 and 2.6 times the measured."}, "notes": ["BoltzTraP2 interpolated the bands from 108 irreducible k-points. The sums over the Fermi surface are at 300 K, without spin–orbit coupling. The plasma frequency is Drude's, unscreened. All electrons are taken to have one mean free path λ, which isn't calculated. Correlations that make electrons heavier are left out.", "These are the figures of the magnetic order that is given, and can change much with that order.", "The remaining notes are on the crystal's structure and ground state.", "r²SCAN can give a metal moments that are too large, or that the real one lacks, and can choose the wrong order."], "values": {"plasma_frequency_eV": 2.89, "rms_fermi_velocity_1e5_m_per_s": 3.35, "resistivity_times_mean_free_path_1e-16_ohm_m2": 20.9, "lowest_plasma_frequency_eV": 1.44, "highest_plasma_frequency_eV": 4.57, "resistivity_times_mean_free_path_along_best_axis_1e-16_ohm_m2": 8.68, "resistivity_times_mean_free_path_along_worst_axis_1e-16_ohm_m2": 70.4, "spin_polarisation_of_current_percent": 21}, "structure": {"cell": {"a": 7.863, "c": 3.772}, "sites": [["Sc", "3f", 0.4, 0, 0], ["Sc", "3g", 0.7571, 0, 0.5], ["Cu", "1a", 0, 0, 0], ["Sn", "2d", "1/3", "2/3", 0.5]], "relaxed_in": "r²SCAN", "starting_structure": "a calculated one from the Alexandria database"}, "ground_state": {"method": "r²SCAN", "program": "dft", "energy_above_hull_meV_per_atom": 27, "magnetic_order": "ferromagnetic"}, "notes_on_the_results": {"notes": ["The plasma frequency is 1.44 eV in the ab plane and 4.57 along c, with a root mean square of 2.89.", "The resistivity times λ is 70.4 × 10⁻¹⁶ Ω m² in the ab plane and 8.68 along c, with a harmonic mean of 20.9.", "The mean plasma frequency is 2.25 eV for the majority spin and 1.81 eV for the minority spin, which add in squares. In these sums the two spins have 0.49 and 0.15 states per eV and atom, with root-mean-square velocities of 2.97 and 4.40 × 10⁵ m/s. With one relaxation time, the current's spin polarisation is 21%, in favour of the majority spin."]}, "run_times": {"this_property": ["r²SCAN single point with band energies, 3 runs (9 atoms, 624 k-points, spin-polarised): from 28 s (bands at 49 k-points) to 47 s (bands at 320 k-points) on 16 vCPUs (AMD EPYC), summing to 1.8 min.", "BoltzTraP2, band interpolation and Boltzmann transport, 2 runs (9 atoms, 15 bands): 5 s (108 irreducible k-points) and 6 s (49 irreducible k-points) on 4 vCPUs (AMD EPYC).", "Together these used 30 vCPU-minutes."]}}